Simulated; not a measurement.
{"formula": "Tm", "space_group": "P6_3/mmc", "property": "sound speeds, the Debye temperature, and rough estimates of the thermal conductivity", "method": {"name": "Christoffel's equation for sound, starting from the crystal as relaxed in vdW-DF3-opt2", "program": "VASP 6.6.1", "run_in": "vdW-DF3-opt2", "by_quantity": ["Debye temperature, longitudinal speed of sound, transverse speed of sound: vdW-DF3-opt2, from the elastic constants"], "in_general": "The elastic constants, from strained cells in the ground state's own method, give the speeds and the Debye temperature. Cahill's model gives the conductivity of a glass, and Slack's formula a rough one for the crystal, with no scattering calculated and the anharmonicity guessed from Poisson's ratio. In our test on 51 measured crystals, with r²SCAN's elastic constants, Slack's was typically off by a factor of 2.6, either way. The ground state's own program gives the stresses. Our own scripts fit the elastic constants to them, and apply the published formulas.", "caveats": ["Our PAW files hold the 4f electrons of Tm in the core, as those of a trivalent ion, so its 4f moments and levels are left out unless a method treats that shell by name."]}, "structure": {"cell": {"a": 3.509, "c": 5.445}, "sites": [["Tm", "2c", "1/3", "2/3", 0.25]], "relaxed_in": "vdW-DF3-opt2", "starting_structure": "a measured one from the Crystallography Open Database"}, "values": {"longitudinal_sound_speed_of_a_polycrystal_in_km/s": 3.08, "shear_sound_speed_of_a_polycrystal_in_km/s": 1.82, "Debye_mean_of_the_sound_speeds_in_km/s": 2.02, "highest_sound_speed_in_any_direction_in_km/s": 3.17, "lowest_sound_speed_in_any_direction_in_km/s": 1.79, "acoustic_impedance_of_a_polycrystal_in_MRayl": 29.7, "Debye_temperature_from_the_elastic_constants_in_K": 195, "least_lattice_thermal_conductivity_at_300_K_by_Cahill's_model_in_W/(m_K)": 0.39, "lattice_thermal_conductivity_at_300_K_by_Slack's_formula_in_W/(m_K)": null}, "notes_on_the_results": {"notes": ["Sound, from the elastic constants by VASP's vdW-DF3-opt2: in a polycrystal 3.08 km/s lengthwise and 1.82 in shear, from a bulk modulus of 48.7 GPa, a shear modulus of 32.0 GPa and a density of 9.66 g/cm³. Its acoustic impedance is 29.7 MRayl.", "The three waves' speeds in km/s are 3.07, 1.81 and 1.79 along a; 3.17, 1.79 and 1.79 along c. Over all directions they range from 1.79 to 3.17.", "Debye temperature: 195 K, from a mean speed of 2.02 km/s, which is over the single crystal's directions and weights the slowest waves most.", "Cahill's model gives 0.39 W/(m K) at 300 K for the conductivity that its lattice would have as a glass, which is roughly the least that it could have.", "In vdW-DF3-opt2 it is a metal, whose electrons carry and scatter heat, so Slack's estimate is left out."]}, "run_times": {"this_calculation": ["The learned potential PET-OMat, finite-difference Hessian to precondition DFT's relaxation, 4 runs (2 atoms): 1 to 13 s each on 4 vCPUs (AMD EPYC), summing to 28 s.", "VASP, vdW-DF3-opt2 relaxation in a fixed cell for the elastic constants, 4 runs (2 atoms, 7,935 k-points): from 42 s (1 step) to 6.5 min (3 steps) on 16 vCPUs, summing to 11 min.", "Together these used 3.1 vCPU-hours."]}}